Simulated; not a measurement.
{"formula": "Pd8Cu", "space_group": "I4/mmm", "property": "orbital make-up of the electronic states", "method": {"name": "r²SCAN, with Löwdin's projections of the states", "program": "our DFT code", "known_error": "In our tests on 61 crystals, our DFT code and VASP agreed within 0.05 eV on a centre and 1 point on a share nine times in ten, but another choice of orbitals often changes a share by 10 to 60% of itself, and typically moves a centre by 0.1 eV, or by 0.3 for an early metal's d and 0.7 for a metal's p."}, "notes": ["Our DFT code projects the states on free atoms' orbitals, made orthogonal by Löwdin's method, and our own script averages over energy, so counts and shares are approximate."], "caution": "Some of these results are doubtful; see the notes after them.", "values": {"filled_shells": null, "shares_at_the_fermi_level_percent": null}, "structure": {"cell": {"a": 8.233, "c": 3.872}, "sites": [["Pd", "8h", 0.3369, 0.3369, 0], ["Pd", "8i", 0.3298, 0, 0], ["Cu", "2a", 0, 0, 0]], "relaxed_in": "r²SCAN", "starting_structure": "a calculated one from the Alexandria database"}, "ground_state": {"method": "r²SCAN", "program": "our DFT code", "energy_above_hull_meV_per_atom": 2, "magnetic_order": "ferromagnetic", "kind_of_order_is_decided_in_this_method": false}, "notes_on_the_results": {"notes": ["A run for this analysis departs from the ground state's: a moment differs by 1.21 μB. So one of the two isn't converged, or they are in different states. For that reason its figures, which follow, don't count as the crystal's values. Filled states per atom, of the shells that this analysis covers, with their centre, and in brackets their mean energies around the 10% and the 90% mark: Pd 4d, 9.3 electrons at −2.54 eV (−4.62 to −0.46); Cu 3d, 9.8 electrons at −1.85 eV (−3.52 to −0.59). Energies are from the Fermi level, and states are counted down to −12 eV. A shell may have gaps between its marks, and a little weight in a distant band can pull either one far out.", "A run for this analysis departs from the ground state's: a moment differs by 1.21 μB. So one of the two isn't converged, or they are in different states. For that reason its figures, which follow, don't count as the crystal's values. States at the Fermi level, per eV and per atom of each element: Pd 4d 1.396 and Cu 3d 0.415. So the states there are 91% Pd 4d, 3% Cu 3d and 6% in other orbitals. All the states, of both spins, per eV and atom: 1.368 at the Fermi level. Below it they average 1.955 over 0.3 eV and 1.962 over 1.5 eV, and above it 0.958 and 0.418. Within 1.5 eV of the Fermi level, and averaged over about 0.1 eV, that density is highest (2.46) at −0.35 eV. It is lowest (0.23) at +0.95 eV.", "The remaining notes are on the crystal's structure and ground state.", "The magnetic order is undecided, since the lowest states are too close to rank with confidence. DFT often gives a metal weak moments that the real one lacks, so this one's may not be real."]}, "run_times": {"this_property": ["Our DFT code, r²SCAN single point with density of states, 2 runs (9 atoms, 19×19×19 k-mesh for the density of states, spin-polarised): 85 s (10×10×10 k-mesh) and 2.8 min (15×15×15 k-mesh) on 16 vCPUs (AMD EPYC)."]}}